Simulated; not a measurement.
{"formula": "Cd4OF6", "space_group": "P4_2/nmc", "property": "dielectric response", "method": {"name": "r²SCAN perturbation theory, at 0 K", "program": "dft", "known_error": "In our tests against measurements, in r²SCAN, electronic permittivities of main-group and closed-shell compounds were typically 4% too high (65 crystals), and static ones under 20 were 4% off (85, mostly measured at room temperature)."}, "notes": ["The indices and the reflectance, at normal incidence, hold well below the gap and above the vibrations, and the polarisability is by Clausius and Mossotti's relation. A single permittivity is a mean over directions, and the single index and the reflectance follow from the mean electronic permittivity. The principal indices are listed lowest first, and the birefringence is their spread.", "Tensors have x along a and y in the plane of a and b, and a Born tensor is that of the atom at its site's listed position, with a row for each direction of the field. An element's sites are numbered in the structure's order.", "The listed frequencies are harmonic, at Γ and transverse, with each degenerate set given once. Stability away from Γ wasn't calculated.", "The remaining notes are on the crystal's structure and ground state.", "The gap of an oxide of Zn, Cd, In or tetravalent Sn in r²SCAN is often half the real one."], "caution": "The crystal's structure or ground state is in some doubt; see the notes after the results.", "structure": {"origin_choice": 2, "cell": {"a": 7.508, "c": 5.411}, "sites": [["Cd", "8g", 0.25, 0.002, 0.053], ["O", "2a", 0.75, 0.25, 0.75], ["F", "4d", 0.25, 0.25, 0.3232], ["F", "8f", 0.5372, 0.4628, 0.25]], "relaxed_in": "r²SCAN", "starting_structure": "a measured one from the Crystallography Open Database"}, "values": {"static_permittivity": 8.45, "electronic_permittivity": 2.91, "ionic_permittivity": 5.54, "refractive_index": 1.7, "principal_refractive_indices": [1.693, 1.711, 1.711], "birefringence": 0.018, "reflectance_below_the_gap": 0.068, "electronic_polarisability_Å3_per_formula_unit": 14.1, "static_permittivity_tensor": [[8.72, 0, 0], [0, 8.72, 0], [0, 0, 7.89]], "electronic_permittivity_tensor": [[2.93, 0, 0], [0, 2.93, 0], [0, 0, 2.87]], "born_charges_e": [{"site": "Cd", "mean": 2.34, "tensor": [[2.33, 0, 0], [0, 2.39, -0.24], [0, -0.21, 2.32]]}, {"site": "O", "mean": -1.72, "tensor": [[-1.85, 0, 0], [0, -1.85, 0], [0, 0, -1.46]]}, {"site": "F1", "mean": -1.24, "tensor": [[-1.25, 0, 0], [0, -1.25, 0], [0, 0, -1.22]]}, {"site": "F2", "mean": -1.3, "tensor": [[-1.27, 0.11, 0.12], [0.11, -1.27, 0.12], [0.14, 0.14, -1.34]]}], "infrared_active_frequencies_cm-1": [95, 110, 148, 151, 153, 205, 230, 234, 267, 340, 405, 410, 481], "permittivity_that_each_adds": [0.03, 0.77, 0.2, 0.2, 0.39, 0.52, 1.84, 0.77, 0.3, 0.3, 0.05, 0.02, 0.16], "other_optical_frequencies_cm-1": [77, 77, 77, 95, 101, 107, 114, 127, 139, 149, 149, 164, 172, 172, 198, 199, 204, 214, 218, 224, 227, 251, 267, 295, 296, 324, 331, 336, 384, 389, 404, 416, 490], "highest_polar_longitudinal_frequency_cm-1": 513}, "ground_state": {"method": "r²SCAN", "program": "dft", "energy_above_hull_meV_per_atom": 0, "magnetic_order": "none"}, "notes_on_the_results": {"notes": ["Of the 5.54 that the ions add to the mean permittivity, 1.84 comes from the vibration at 230 cm⁻¹ (kinetic energy 86% F and 13% Cd), 0.77 from that at 110 cm⁻¹ (66% Cd and 33% F) and 0.77 from that at 234 cm⁻¹ (71% F and 25% Cd). The polar vibrations' mean frequency, weighted by what each adds and taken over inverse squares, is 182 cm⁻¹.", "The lowest optical vibration's kinetic energy is 93% Cd, and the highest one's 91% O.", "The structure's symmetry forbids piezoelectricity.", "The remaining notes are on the crystal's structure and ground state.", "Learned potentials relaxed some other structures of this formula and put them higher, and DFT didn't calculate them, so one may still be lower."]}, "run_times": {"this_property": ["r²SCAN DFPT Γ-point phonons, permittivity and Born charges with their ground state (22 atoms, 48 k-points, further k-points of its own for the field's response): 4.7 min on 4 vCPUs (Intel Xeon 6975P-C)."]}}